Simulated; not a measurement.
{"formula": "CuAlO2", "space_group": "R-3m", "property": "relaxed structure and ground state", "method": {"name": "r²SCAN0", "program": "dft", "in_general": "The crystal is relaxed with density functional theory in a plane-wave PAW code, using r²SCAN0, a hybrid of r²SCAN with a quarter of exact exchange, with spin. DFT starts from a learned potential's guess (PET-MAD or PET-OMat) where that lies near the starting structure, and from the starting structure too where the guess goes far. A few collinear magnetic orders are tried wherever a moment survives, and the relaxation keeps the starting symmetry unless such an order lowers it. All this is at 0 K, for perfectly ordered crystals, without zero-point energy, spin–orbit coupling, a Hubbard U or long-range dispersion forces. Here r²SCAN relaxes each crystal first and searches its magnetic orders. r²SCAN0 then relaxes it again on a coarser k-mesh, and its energy is corrected to the usual mesh by the change that r²SCAN shows between the two. In HSE06, where we tested it, that leaves an error of about 2 meV per atom in an insulator, and up to 20 in a metal. Where both functionals give a crystal no moments and a gap of over 0.15 eV, and r²SCAN shows that the coarser mesh displaces its structure, that is corrected in the same way."}, "values": {"volume_Å3_per_atom": 9.77, "density_g_per_cm3": 5.21, "formation_energy_eV_per_atom": -2.38, "band_gap_eV": 4.6, "least_direct_gap_eV": 4.96, "magnetic_order": "none"}, "structure": {"cell": {"a": 2.834, "c": 16.853}, "sites": [["Cu", "3a", 0, 0, 0], ["Al", "3b", 0, 0, 0.5], ["O", "6c", 0, 0, 0.1098]], "relaxed_in": "r²SCAN0", "starting_structure": "a calculated one from the Materials Project", "before_relaxation": {"space_group": "R-3m", "cell": {"a": 2.842, "c": 16.943}, "sites": [["Cu", "3a", 0, 0, 0], ["Al", "3b", 0, 0, 0.5], ["O", "6c", 0, 0, 0.1099]]}}, "notes_on_the_results": {"notes": ["Relaxed CuAlO₂: space group R-3m, 4 atoms in the primitive cell, 9.77 Å³ per atom, 5.21 g/cm³", "Neighbours: Cu has 2 O at 1.85 Å (180° apart) and 6 Cu at 2.83 Å. Al has 6 O at 1.90 Å [AlO₆ octahedron, angles 83 to 97°]. O has 1 Cu at 1.85 Å and 3 Al at 1.90 Å. The shortest Al–Al distance is 2.83 Å and Cu–Al 3.25 Å.", "Formation energy: −2.380 eV per atom, from fcc Cu (space group Fm-3m), fcc Al (space group Fm-3m) and O₂ molecules.", "Magnetism: no moments.", "r²SCAN had relaxed the crystal to 9.90 Å³ per atom.", "Band gap (r²SCAN0): 4.60 eV, indirect, from a point near k = (0.25, 0.38, 1) to Γ. The least direct gap is 4.96 eV, at a point near k = (0.46, 0, 1.02). On this structure r²SCAN's gap is 2.32 eV, from a point near k = (0.2, 0.4, 1) to Γ, and its least direct gap is 2.84 eV. Here k is in the reciprocal axes of the conventional cell."]}, "run_times": {"this_calculation": ["r²SCAN single point, 4 runs (4 atoms): from 3 s (196 k-points) to 7 s (256 k-points, spin-polarised) on 4 vCPUs, summing to 19 s.", "r²SCAN relaxation (4 atoms, 256 k-points, 6 steps): 5 s on 4 vCPUs (Intel Xeon).", "r²SCAN0 relaxation (4 atoms, 196 k-points, 6 steps): 11 s on 16 vCPUs (AMD EPYC).", "r²SCAN single point with band energies, 2 runs (4 atoms, 256 k-points): 4 s (bands at 157 k-points) and 4 s (bands at 50 k-points) on 4 vCPUs (AMD EPYC).", "r²SCAN0 single point with band energies (4 atoms, 256 k-points, bands at 5 k-points): 8 s on 16 vCPUs (AMD EPYC).", "Together these used 7.2 vCPU-minutes."]}}